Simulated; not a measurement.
{"formula": "LaCuO3", "space_group": "Pm-3m", "property": "band gap and magnetic moments under pressure", "method": {"name": "r²SCAN, from cells of slightly less and more volume with the shape and atoms relaxed, at 0 K", "program": "dft", "known_error": "In our tests of r²SCAN on nine mostly stiff crystals without moments, the gap's dE/d ln V was on average 1.0 eV from the measured one and its dE/dP 7 meV per GPa, though a soft crystal's error per GPa can be many times that, and those tests say nothing of a magnet's slopes."}, "notes": ["The remaining notes are on the crystal's structure and ground state.", "A real form can lie above another if it is made at high pressure or temperature. DFT can also misrank two forms, as r²SCAN puts rutile above anatase, and hcp Co above bcc.", "r²SCAN can choose the wrong magnetic order, or give one to a crystal that really has none."], "caution": "Some of these results are doubtful; see the notes after them.", "values": {"gap_slope_with_pressure_meV_per_GPa": 4.0, "gap_slope_with_log_volume_eV": -0.78, "least_direct_gap_slope_with_log_volume_eV": -0.68, "log_moment_slope_with_log_volume": 0.16, "hydrostatic_bulk_modulus_GPa": 194}, "structure": {"cell": {"a": 3.841}, "sites": [["La", "1a", 0, 0, 0], ["Cu", "1b", 0.5, 0.5, 0.5], ["O", "3c", 0, 0.5, 0.5]], "relaxed_in": "r²SCAN", "starting_structure": "a measured one from the Crystallography Open Database"}, "ground_state": {"method": "r²SCAN", "program": "dft", "energy_above_hull_meV_per_atom": 18, "band_gap_eV": 0.14, "magnetic_order": "antiferromagnetic"}, "notes_on_the_results": {"notes": ["With 1% less and more volume (steps of 0.01 in ln V), and the shape and atoms relaxed, in the same magnetic order, the pressure changes by +1.98 and −1.89 GPa, which is a bulk modulus of 194 GPa.", "The r²SCAN gap changes by +8 meV when squeezed and by −8 meV when stretched, so dE/d ln V is −0.78 eV and dE/dP is 4.0 meV per GPa.", "The least direct gap changes by +7 meV when squeezed and by −7 meV when stretched, so its dE/d ln V is −0.68 eV and its dE/dP is 3.5 meV per GPa.", "The integral of the spin density's size, which is 0.18 μB per atom, changes by −0.17% when squeezed and by +0.16% when stretched, so d ln m/d ln V is 0.16.", "A slope of under 1 eV in the volume is within the method's error, so even its sign is unsure.", "The remaining notes are on the crystal's structure and ground state.", "The crystal's relaxation began in space group P4/mmm with 5 atoms in the primitive cell, and ended within 0.03 Å of the higher symmetry of space group Pm-3m.", "The crystal lies 18 meV per atom above another structure of this formula, a measured one (COD 1551940) in space group R-3c.", "Without a U, the gap in r²SCAN of a compound with moments on an open d shell can be several times too narrow."]}, "run_times": {"this_property": ["r²SCAN relaxation in a fixed cell, 5 runs (10 atoms, 7×7×7 k-mesh, spin-polarised, 1 step): 7 to 16 s each on 16 vCPUs, summing to 48 s.", "r²SCAN single point with band energies, 2 runs (10 atoms, 7×7×7 k-mesh, bands at 108 k-points, spin-polarised): 6 to 12 s each on 16 vCPUs (AMD EPYC).", "Together these used 18 vCPU-minutes."]}}